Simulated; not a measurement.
{"formula": "Rb2H2Te", "space_group": "C2/c", "property": "effective masses", "method": {"name": "r²SCAN+rVV10 without spin–orbit coupling or phonons, as the bare bands' conductivity masses, averaged over each edge's carriers at 300 K", "program": "The DFT code and BoltzTraP2 26.3.1", "known_error": "We have no test on bands as narrow as its holes', whose masses depend strongly on the functional, and whose real carriers often hop as small polarons, while in our tests the electrons' masses of 12 semiconductors were 8% off HSE06's."}, "notes": ["A carrier's mass is the harmonic mean over directions.", "The distance to the next band is the least at one k-point, among the states within 0.1 eV of the edge.", "Spin–orbit coupling on its heavy atoms can change the masses markedly.", "Coordinates of k are in the reciprocal axes of the conventional cell.", "The remaining notes are on the crystal's structure and ground state.", "The gap in r²SCAN+rVV10 is typically 20 to 30% too narrow, by our tests.", "With spin–orbit coupling a gap in r²SCAN+rVV10 is usually too narrow, so it needn't be nearer the real one than the gap without."], "structure": {"cell": {"a": 10.52, "b": 5.945, "c": 10.32, "beta": 110.76}, "sites": [["Rb", "8f", 0.1274, 0.2319, 0.1278], ["H", "8f", 0.2236, 0.294, 0.4835], ["Te", "4e", 0, 0.7278, 0.25]], "relaxed_in": "r²SCAN+rVV10", "starting_structure": "a calculated one from the Alexandria database"}, "values": {"electron_mass_mₑ": 1.0, "electron_masses_by_direction_mₑ": {"along b": 0.97, "at 11° from the normal to the bc plane": 1.0, "at 11° from c": 1.2}, "electron_density_of_states_mass_mₑ": 2.4, "effective_density_of_conduction_states_at_300_K_per_cm3": 9.6e+19, "conduction_bottom_at": "near k = (0.17, 0.19, 0.18)", "distance_to_the_next_conduction_band_eV": 0.16, "hole_mass_mₑ": 6.4, "hole_masses_by_direction_mₑ": {"at 2° from a": 5.4, "along b": 6.2, "at 2° from the normal to the ab plane": 8.4}, "hole_density_of_states_mass_mₑ": 11, "effective_density_of_valence_states_at_300_K_per_cm3": 9.5e+20, "valence_top_at": "near k = (0.78, 0.25, −0.22)", "distance_to_the_next_valence_band_eV": 0.0}, "ground_state": {"method": "r²SCAN+rVV10", "program": "dft", "energy_above_hull_meV_per_atom": 0, "magnetic_order": "none"}, "run_times": {"this_property": ["r²SCAN+rVV10 single point with band energies, 5 runs (10 atoms, 32 k-points): from 6 s (bands at 57 k-points) to 8 s (bands at 320 k-points) on 16 vCPUs, summing to 36 s.", "r²SCAN+rVV10 single point with band energies, 2 runs (10 atoms, 32 k-points): 8 s (bands at 32 k-points) and 11 s (bands at 2 k-points) on 4 vCPUs.", "BoltzTraP2, band interpolation and Boltzmann transport (10 atoms, 9 bands, 587 irreducible k-points): 22 s on 4 vCPUs (Intel Xeon).", "Together these used 12 vCPU-minutes."]}}